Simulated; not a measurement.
{"formula": "Sn2TeI2", "space_group": "R-3m", "property": "Bader charges", "method": {"name": "r²SCAN+rVV10, with Bader's analysis of the density", "program": "our DFT code", "known_error": "In our tests on over 100 crystals, our DFT code's and VASP's mean charges of an element differed by 0.01 e in the median, and by about 0.3 e at most, in perchlorates, where our DFT code's match a calculation with all the electrons."}, "notes": ["A Bader charge is not an oxidation state: in a salt it's usually smaller, and in an alloy it also counts how the atoms share the space.", "Our own script averages the atoms' charges, and gives any maximum of the density on a bond between two like atoms of a non-metal or metalloid to those atoms.", "The values leave out spin–orbit coupling.", "The remaining notes are on the crystal's structure and ground state.", "With spin–orbit coupling a gap in r²SCAN+rVV10 is usually too narrow, so it needn't be nearer the real one than the gap without."], "caution": "The crystal's structure or ground state is in some doubt; see the notes after the results.", "values": {"mean_charges_e": {"Sn": 0.84, "Te": -0.75, "I": -0.47}, "mean_basin_volumes_Å3": {"Sn": 25.5, "Te": 38.6, "I": 47.7}}, "structure": {"cell": {"a": 4.474, "c": 32.076}, "sites": [["Sn", "6c", 0, 0, 0.3907], ["Te", "3a", 0, 0, 0], ["I", "6c", 0, 0, 0.2178]], "relaxed_in": "r²SCAN+rVV10", "starting_structure": "a calculated one, made by putting other elements into a structure from the Materials Project or the Crystallography Open Database and relaxing it with the learned potential PET-OMat"}, "ground_state": {"method": "r²SCAN+rVV10", "program": "our DFT code", "energy_above_hull_meV_per_atom": 13, "magnetic_order": "none"}, "notes_on_the_results": {"notes": ["The remaining notes are on the crystal's structure and ground state.", "At its size, the gap in r²SCAN+rVV10 is typically 20 to 40% too narrow, by our tests, and can be under half the real one."]}, "run_times": {"this_property": ["Our DFT code, r²SCAN+rVV10 single point with Bader charges (5 atoms, 338 k-points): 27 s on 4 vCPUs (Intel Xeon)."]}}